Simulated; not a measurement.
{"formula": "HfZr3Sn2", "space_group": "P-4m2", "property": "Mössbauer parameters", "of": {"nucleus": "119Sn"}, "method": {"name": "r²SCAN", "program": "dft", "known_error": "In our tests its isomer shifts missed 27 measured ones by 0.12 mm/s on average, and its splittings were typically a quarter off, and too large for tin(II)."}, "notes": ["The parameters are for atoms at rest. Velocities are for the γ ray of 23.87 keV. The splitting has the sign of eQVzz, for the excited level's tabulated quadrupole moment Q of −132 mb (Stone, IAEA, INDC(NDS)-0833, 2021).", "The hyperfine field rests on the calculated magnetic order, leaves out its orbital and dipolar parts, and isn't given as a value. At Sb in Pd₂MnSb it was 15% too large (Phys. Rev. C 13, OSTI 7362589).", "The isomer shift is against CaSnO₃ or SnO₂, from the density at the nucleus by a straight line that is fitted to the measured shifts of 27 sites. How well it ranks similar crystals hasn't been tested.", "Spin–orbit coupling is left out, which can move the gradients at and beside Hf and Sn. In our tests it moved some heavy elements' by next to nothing, and Bi's in Bi₂Se₃ by over half.", "The gradients are those of the magnetic state, whose order, uneven filling of the orbitals or slight distortion can give a site a gradient or an asymmetry that the structure's symmetry forbids.", "A range runs over a site's atoms, which the magnetic state makes differ."], "caution": "The crystal's structure or ground state is in some doubt; see the notes after the results.", "values": {"sites": {"Sn": {"isomer_shift_mm_per_s": 1.64, "quadrupole_splitting_mm_per_s": 0.29, "Vzz_1e21_V_per_m2": {"from": -3.52, "to": -3.42}, "asymmetry": 0.26, "Vzz_axis": "along c (towards a neighbouring Zr)", "contact_hyperfine_field_T": null}}}, "structure": {"cell": {"a": 4.143, "c": 7.998}, "sites": [["Hf", "1a", 0, 0, 0], ["Zr", "1b", 0.5, 0.5, 0], ["Zr", "2g", 0, 0.5, 0.3531], ["Sn", "2g", 0, 0.5, 0.7233]], "relaxed_in": "r²SCAN", "starting_structure": "a calculated one from the Alexandria database"}, "ground_state": {"method": "r²SCAN", "program": "dft", "energy_above_hull_meV_per_atom": 61, "magnetic_order": "antiferromagnetic", "kind_of_order_is_decided_in_this_method": false}, "notes_on_the_results": {"notes": ["At Sn the calculation gives a contact hyperfine field of size 0.0 to 1.8 T.", "By Löwdin's projections, Sn's valence shell holds 1.32 s and 3.25 p electrons, of which the p orbital along the axis of Vzz holds 1.13 electrons, and the two across it 1.06 each on average. These counts move charge from anions to cations, so they compare only between sites with like neighbours, and to about 0.03 electron. In our tests an imbalance of under 0.2 electron followed the gradient poorly. In a few test crystals an s electron was worth about +3.6 mm/s of shift, and a p electron −0.4.", "The remaining notes are on the crystal's structure and ground state.", "The magnetic order is undecided, since the lowest states are too close to rank with confidence. Only some starts reach its moments, and DFT often gives such a metal moments that the real one lacks, so this one's may not be real."]}, "run_times": {"this_property": ["r²SCAN single point with electric field gradients, 2 runs (12 atoms, spin-polarised): 88 s (350 k-points) and 1.9 min (720 k-points) on 16 vCPUs (AMD EPYC).", "r²SCAN single point (12 atoms, 360 k-points, spin-polarised): 1.7 min on 16 vCPUs (AMD EPYC).", "Together these used 81 vCPU-minutes."]}}